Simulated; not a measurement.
{"material": "amorphous SiO₂/largely crystalline HfO₂ with an oxide layer of Ba, at 3.6×10¹⁴ cations/cm²", "family": "thinner and thicker dipole layers between amorphous silica and largely crystalline hafnia", "design": {"dopant": "Ba", "codopant": null, "share": 50, "cations": 4}, "added_cations_1e14_per_cm2": {"Ba": 3.63}, "method": "Learned potentials made this structure. NEP89 quenched the two films, and PET-MAD relaxed them, and then, with every mass set to 25 u, melted the middle of the stack at 5000 K, held it at 3200 K for 4.5 ps, cooled it to 1400 K in 9 ps and then to 100 K, and relaxed it. r²SCAN at 500 eV (PAW, Γ point, dipole correction) then relaxed it for up to 12 steps, towards 0.12 eV/Å. Atoms tagged 0 stayed where the potentials put them, and those tagged 2 moved as one body. The undoped stacks' and crystalline oxides' values were calculated beforehand in the DFT code, with the same PAW files. A threshold shift is the vacuum step of a blank, which is the same stack with a layer of HfO₂, less this stack's. The blank's layer has as many cations as this one. What HSE06 adds to the blank is taken from a blank with eight. No cell was tested for whether bonds still join the silica to the hafnia.", "check_against_measurements": "At this dose the method failed its check. With La, Al and Y, mean shifts from the blank were 0.165 V off, where predicting no shift gives 0.166, though the three came out in the measured order. From the stack with no layer, which wasn't the check's zero, they were 0.05 V off. The measured values were interpolated or scaled from other doses, and the other elements and quantities are unchecked at this one. No measured shift was compared for Ba.", "limits": "There is no silicon channel, gate metal or fixed charge, and the layer was put at the interface by hand. The potentials have no explicit long-range electrostatics. PET-MAD's energies favour large dipoles more than r²SCAN's do, so it probably exaggerates differences between layers. The slab's free faces can set its gap. The melt's height is fixed by an assumed volume for each oxide, which the added thickness mostly repeats.", "note": "This is one small glass. Its step scatters from glass to glass by 0.6 to 1.2 V, depending on the layer, so only the mean of many is a prediction. A state's shares are as the DFT code divides it among the atoms, and another division would give other shares.", "zero_of_the_shifts": "The blank only adds HfO₂ to HfO₂, which should shift nothing, yet its vacuum step lies 0.21 ± 0.05 V from that of the stack with no layer, for an unknown cause. So the zero of these shifts is unsure by about that much, and those from the blank were mostly more negative than the measured ones.", "threshold_shift_of_all_cells_V": {"mean": -0.871, "standard_error": 0.087, "cells": 127, "mean_from_the_stack_with_no_layer": -0.658}, "r2SCAN": {"vacuum_step_hafnia_less_silica_eV": -0.688, "slab_gap_eV": 4.396, "highest_filled_state_shares": {"Si": 0.0, "O": 0.95, "Hf": 0.05, "Ba": 0.0}, "lowest_empty_state_shares": {"Si": 0.09, "O": 0.62, "Hf": 0.12, "Ba": 0.17}, "threshold_shift_V": -1.056, "largest_force_left_eV_per_angstrom": 0.109, "dopants": {"Ba": {"effective_coordination_number": 4.69, "oxygen_bond_angstrom": 2.654, "share_of_its_oxygens_on_Si": 0.39, "share_of_its_oxygens_on_Hf": 0.72}}, "Si_O_Si_bridges": 45, "oxygens_on_one_Si": 6, "O_O_bonds": 0}, "structure_from_the_learned_potentials": {"cell_angstrom": [10.5, 10.5, 28.0], "elements": "Si O O O O O O Si O Si O O Si O Si Si O O O O O O O Si O Si Si Si O Si O O Si O Si O O O Si Si O O O O O O Si Si O O O O O O Si Si O O O O O Si Si O O O O Si O Si O Si O Hf Hf O Hf Hf Hf O O Hf Hf O O Hf Hf O Hf O O O O O O O Hf O Hf Hf O O O Hf O O O O O O Hf O O Hf O O O Hf O O O Hf O O O Hf O Hf O O O O O O O Hf Hf O Hf Hf O O O O Ba Ba Ba O O Ba O O", "tags": "00010101010100010110011010101001110000010110100111100011001011001011111012222121222122121121212221111221221122111111122222211221112121211221211111111111", "positions_angstrom": [[4.192, 7.309, 6.189], [10.113, 2.678, 6.865], [5.676, 0.878, 5.067], [3.694, 9.174, 12.225], [7.445, 2.252, 6.573], [2.087, 7.576, 10.824], [2.158, 2.069, 6.344], [8.008, 9.07, 11.996], [2.629, 6.923, 5.962], [6.612, 2.138, 11.706], [1.363, 6.406, 8.29], [1.058, 9.115, 12.796], [7.486, 5.762, 8.524], [6.693, 7.176, 8.41], [5.198, 10.013, 5.886], [8.101, 0.384, 9.706], [8.448, 8.192, 6.323], [7.158, 4.887, 9.843], [10.346, 6.528, 13.042], [10.499, 6.681, 5.922], [5.989, 3.708, 5.199], [2.468, 2.459, 10.861], [10.224, 6.547, 10.312], [3.377, 1.341, 7.139], [8.207, 7.513, 11.592], [1.363, 6.176, 6.662], [9.383, 3.488, 11.924], [5.959, 2.256, 5.949], [8.734, 4.965, 11.863], [1.162, 3.162, 7.025], [6.44, 9.789, 6.907], [5.86, 3.607, 11.489], [1.296, 6.457, 9.937], [6.386, 9.402, 12.088], [8.837, 1.728, 7.17], [5.156, 6.067, 5.83], [8.263, 9.516, 8.726], [6.666, 4.734, 7.569], [5.213, 7.354, 9.027], [10.42, 9.36, 13.943], [4.788, 8.552, 5.283], [2.78, 7.113, 13.474], [4.837, 5.851, 9.752], [4.737, 2.256, 7.049], [4.391, 0.57, 10.68], [1.644, 3.34, 8.581], [6.424, 5.077, 5.975], [4.914, 9.628, 11.277], [8.742, 10.171, 11.044], [5.9, 1.442, 12.92], [2.818, 4.438, 17.324], [8.926, 6.031, 7.84], [8.643, 1.626, 8.777], [3.774, 10.405, 6.555], [3.646, 1.787, 9.909], [5.563, 4.366, 10.067], [4.245, 7.67, 7.787], [7.83, 5.786, 5.475], [5.098, 8.582, 10.045], [1.404, 4.589, 6.339], [10.371, 0.425, 14.394], [9.443, 6.429, 11.735], [8.938, 6.659, 6.33], [8.978, 0.225, 6.558], [8.202, 2.417, 12.013], [2.813, 1.052, 8.637], [1.825, 5.012, 10.569], [1.408, 3.484, 10.157], [10.402, 3.219, 10.669], [2.371, 8.189, 12.373], [8.784, 9.175, 13.455], [8.029, 9.513, 7.115], [7.767, 9.65, 19.357], [9.582, 1.528, 22.506], [4.334, 9.361, 21.405], [0.835, 7.922, 22.93], [6.082, 1.526, 22.507], [1.072, 3.153, 17.583], [9.582, 6.777, 22.505], [4.318, 9.668, 19.201], [2.584, 8.245, 21.113], [7.831, 9.364, 21.408], [2.583, 6.774, 22.502], [4.426, 4.352, 19.316], [0.829, 5.482, 22.872], [0.833, 4.111, 21.404], [9.421, 5.632, 18.816], [7.828, 5.484, 22.879], [2.632, 0.402, 18.753], [0.769, 9.585, 19.195], [7.834, 2.676, 22.932], [9.372, 9.751, 17.305], [6.083, 2.997, 21.117], [0.901, 1.68, 19.072], [7.834, 7.926, 22.933], [4.332, 7.923, 22.931], [7.831, 4.114, 21.406], [7.856, 1.614, 18.801], [7.864, 8.345, 17.816], [7.765, 3.06, 17.389], [0.169, 8.416, 15.233], [2.583, 2.994, 21.112], [4.33, 2.673, 22.931], [6.023, 0.375, 18.751], [7.828, 0.235, 22.881], [9.571, 0.275, 20.921], [4.382, 1.647, 19.156], [2.703, 1.932, 17.3], [0.835, 2.673, 22.93], [2.578, 0.27, 20.92], [2.766, 5.76, 18.815], [9.612, 7.175, 17.503], [9.361, 4.464, 17.193], [4.4, 3.031, 17.744], [2.324, 9.779, 17.068], [7.83, 4.331, 19.223], [10.249, 3.369, 13.281], [0.833, 9.361, 21.404], [9.581, 8.249, 21.117], [6.078, 0.274, 20.921], [0.829, 0.232, 22.874], [4.332, 4.112, 21.404], [2.579, 5.52, 20.919], [1.803, 7.082, 17.735], [4.449, 6.807, 18.589], [6.083, 6.774, 22.506], [6.077, 5.523, 20.919], [6.15, 5.763, 18.695], [9.877, 1.92, 17.103], [0.979, 3.412, 15.576], [4.333, 0.232, 22.876], [8.098, 2.748, 15.364], [6.084, 8.248, 21.117], [6.084, 4.279, 17.271], [9.57, 5.524, 20.92], [9.649, 0.599, 18.803], [10.004, 2.254, 14.993], [9.582, 2.999, 21.117], [2.583, 1.525, 22.504], [0.676, 8.649, 17.225], [4.332, 5.481, 22.875], [6.336, 9.593, 17.16], [7.785, 6.903, 19.271], [0.809, 4.608, 19.154], [2.011, 4.825, 13.53], [6.839, 0.487, 14.872], [4.228, 8.12, 16.469], [6.744, 6.892, 16.926], [5.944, 1.771, 17.1], [8.884, 6.049, 15.129], [6.795, 1.154, 10.341], [4.565, 3.132, 9.484]]}, "structure_after_r2SCAN": {"cell_angstrom": [10.5, 10.5, 28.0], "elements": "Si O O O O O O Si O Si O O Si O Si Si O O O O O O O Si O Si Si Si O Si O O Si O Si O O O Si Si O O O O O O Si Si O O O O O O Si Si O O O O O Si Si O O O O Si O Si O Si O Hf Hf O Hf Hf Hf O O Hf Hf O O Hf Hf O Hf O O O O O O O Hf O Hf Hf O O O Hf O O O O O O Hf O O Hf O O O Hf O O O Hf O O O Hf O Hf O O O O O O O Hf Hf O Hf Hf O O O O Ba Ba Ba O O Ba O O", "tags": "00010101010100010110011010101001110000010110100111100011001011001011111012222121222122121121212221111221221122111111122222211221112121211221211111111111", "positions_angstrom": [[4.192, 7.309, 6.189], [10.113, 2.678, 6.865], [5.676, 0.878, 5.067], [3.737, 9.219, 12.169], [7.445, 2.252, 6.573], [2.136, 7.601, 10.773], [2.158, 2.069, 6.344], [8.053, 9.105, 11.983], [2.629, 6.923, 5.962], [6.647, 2.175, 11.719], [1.363, 6.406, 8.29], [1.099, 9.236, 12.649], [7.486, 5.762, 8.524], [6.693, 7.176, 8.41], [5.198, 10.013, 5.886], [8.12, 0.388, 9.708], [8.448, 8.192, 6.323], [7.17, 4.877, 9.835], [10.436, 6.623, 12.955], [10.499, 6.681, 5.922], [5.989, 3.708, 5.199], [2.46, 2.48, 10.851], [10.23, 6.63, 10.265], [3.377, 1.341, 7.139], [8.219, 7.546, 11.587], [1.363, 6.176, 6.662], [9.424, 3.546, 11.895], [5.959, 2.256, 5.949], [8.782, 5.024, 11.832], [1.162, 3.162, 7.025], [6.44, 9.789, 6.907], [5.871, 3.63, 11.49], [1.302, 6.491, 9.927], [6.434, 9.444, 12.056], [8.837, 1.728, 7.17], [5.156, 6.067, 5.83], [8.263, 9.516, 8.726], [6.666, 4.734, 7.569], [5.213, 7.354, 9.027], [10.512, 9.491, 13.84], [4.788, 8.552, 5.283], [2.794, 7.219, 13.439], [4.85, 5.866, 9.777], [4.737, 2.256, 7.049], [4.432, 0.616, 10.653], [1.644, 3.34, 8.581], [6.424, 5.077, 5.975], [4.964, 9.668, 11.242], [8.796, 10.197, 11.03], [5.934, 1.487, 12.935], [3.11, 4.659, 17.188], [8.926, 6.031, 7.84], [8.643, 1.626, 8.777], [3.774, 10.405, 6.555], [3.643, 1.811, 9.905], [5.575, 4.377, 10.067], [4.245, 7.67, 7.787], [7.83, 5.786, 5.475], [5.144, 8.615, 10.011], [1.404, 4.589, 6.339], [10.402, 0.567, 14.237], [9.479, 6.49, 11.699], [8.938, 6.659, 6.33], [8.978, 0.225, 6.558], [8.231, 2.486, 12.05], [2.813, 1.052, 8.637], [1.795, 5.032, 10.561], [1.392, 3.498, 10.149], [10.367, 3.232, 10.591], [2.4, 8.261, 12.31], [8.866, 9.215, 13.423], [8.029, 9.513, 7.115], [8.077, 9.882, 19.233], [9.882, 1.774, 22.38], [4.634, 9.607, 21.279], [1.135, 8.168, 22.804], [6.383, 1.772, 22.381], [1.367, 3.373, 17.459], [9.882, 7.023, 22.379], [4.606, 9.898, 19.06], [2.884, 8.49, 20.987], [8.132, 9.61, 21.282], [2.884, 7.02, 22.376], [4.72, 4.584, 19.182], [1.13, 5.727, 22.746], [1.133, 4.356, 21.278], [9.722, 5.852, 18.704], [8.128, 5.73, 22.752], [2.923, 0.632, 18.621], [1.06, 9.809, 19.06], [8.134, 2.922, 22.806], [9.662, 9.975, 17.178], [6.383, 3.242, 20.991], [1.198, 1.915, 18.943], [8.134, 8.171, 22.807], [4.632, 8.168, 22.805], [8.132, 4.36, 21.28], [8.148, 1.839, 18.71], [8.174, 8.564, 17.707], [8.054, 3.281, 17.305], [0.367, 8.602, 15.132], [2.883, 3.24, 20.985], [4.631, 2.919, 22.805], [6.319, 0.604, 18.634], [8.128, 0.48, 22.755], [9.871, 0.52, 20.795], [4.675, 1.88, 19.031], [3.006, 2.156, 17.17], [1.136, 2.918, 22.804], [2.879, 0.516, 20.794], [3.067, 5.984, 18.683], [9.928, 7.395, 17.423], [9.675, 4.672, 17.09], [4.696, 3.259, 17.622], [2.59, 10.024, 16.925], [8.124, 4.559, 19.098], [10.396, 3.46, 13.175], [1.134, 9.606, 21.278], [9.882, 8.494, 20.991], [6.378, 0.519, 20.795], [1.13, 0.477, 22.748], [4.633, 4.357, 21.278], [2.88, 5.766, 20.793], [2.141, 7.319, 17.586], [4.751, 7.03, 18.464], [6.383, 7.02, 22.38], [6.377, 5.769, 20.793], [6.444, 5.992, 18.57], [10.142, 2.128, 17.006], [1.25, 3.551, 15.44], [4.634, 0.477, 22.75], [8.37, 2.991, 15.269], [6.384, 8.493, 20.991], [6.381, 4.508, 17.141], [9.871, 5.77, 20.794], [9.94, 0.811, 18.684], [10.241, 2.407, 14.92], [9.883, 3.244, 20.991], [2.883, 1.77, 22.378], [0.969, 8.863, 17.094], [4.633, 5.726, 22.749], [6.643, 9.82, 17.053], [8.076, 7.129, 19.155], [1.115, 4.846, 19.024], [2.2, 4.892, 13.42], [7.152, 0.686, 14.826], [4.522, 8.38, 16.388], [7.052, 7.112, 16.804], [6.252, 1.995, 16.997], [9.046, 6.191, 15.067], [6.838, 1.183, 10.364], [4.571, 3.154, 9.484]]}, "run_times": ["melt and quench of 2 cells with the learned potential PET-MAD, 64 runs (152 atoms): 2,449 to 5,325 s each on 4 vCPUs (AMD EPYC, Intel Xeon).", "r²SCAN relaxation, 127 runs (152 atoms): 85 to 1,193 s each on 16 vCPUs (AMD EPYC, Intel Xeon).", "HSE06 single point, 4 runs (152 atoms): 328 to 542 s each on 16 vCPUs (AMD EPYC)."]}